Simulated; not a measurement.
{"material": "AlN with Mg on 16.7% of the cation sites and Ti on 16.7% of the cation sites, as a (0001) film at +2% biaxial strain", "series": ["AlN with n Mg on cation sites and n Ti on cation sites, in a cell of 48 formula units, as a film at +2% strain: the number n changes", "AlN with 8 Mg on cation sites and 8 Ti on cation sites, in a cell of 48 formula units, as a film: the strain changes", "AlN with 8 X on cation sites and 8 Ti on cation sites, in a cell of 48 formula units, as a film at +2% strain: the element X changes", "AlN with 8 Mg on cation sites and 8 X on cation sites, in a cell of 48 formula units, as a film at +2% strain: the element X changes"], "method": "Plane-wave PAW DFT in our DFT code, with static nuclei, in a neutral periodic cell of 48 formula units, Al32Mg8Ti8N48. Structures were searched with the learned potential PET-MAD, which also proposed the steps, and relaxed on r²SCAN+rVV10's forces at the k-point (¼, ¼, ¼). Values in r²SCAN, PBEsol and LDA are each relaxed again in that functional, on its own lattice, and HSE06's are single points on the r²SCAN+rVV10 structures. Energies, gaps and charges are taken on four k-points that include Γ, after a search for lower electronic states, which also tries spin in the main method, and in the others if the gap is narrow. A gap is between the last filled and the first empty level there, a defect's included. The smooth cutoff is centred at 570 eV, or 510 eV in HSE06. The film is a bulk cell with no surfaces, whose plane is held at this strain from the same composition's stress-free wurtzite phase (positive is tensile). Its height is free. The cations are in one fixed quasi-random arrangement. Coordinations are Hoppe's effective ones, with their weighted bond lengths. The layered structure is the wurtzite's own cell, relaxed with each column's mean buckling held at zero, so it needn't be a minimum. Two cells' levels are lined up by the mean electrostatic potential at their N atoms. There is no vibrational, surface or interface energy.", "known_errors": ["The checks against measurements give mean differences, for r²SCAN+rVV10 unless another method is named. Our marks were set beforehand. A value's is in brackets, and changes between compositions or stresses have to be within 50% of their size, with 80% going the right way.", "The lattice constant a, against AlScN and GaScN films: 0.8% off on 13 values (mark 1%); the changes are 31% off; 9 of 9 go the right way. This met our marks.", "The ratio c/a, against AlScN, AlBN, GaScN and ZnMgO films: 0.9% off on 20 values (mark 1.5%); the changes are 33% off; 12 of 12 go the right way. This met our marks.", "The HSE06 gap, against AlScN, AlBN, AlYN and ZnMgO films: 12% off on 13 values (mark 10%); the changes are 39% off; 7 of 8 go the right way. This missed our marks.", "The dopant's share past which rock salt is lower than wurtzite, against where it first appears in films: 33% off on 4 values (mark 25%). This missed our marks. It's 49% against 35 to 40% in AlScN, 37% against 58% in ZnMgO, and 19% against 30% in AlCrN.", "Other dopants weren't checked, nor the effects of vacancies or strain.", "VASP's r²SCAN+rVV10 differs by 1% on 7 energies (of 339 meV per formula unit on average).", "In undoped crystals, on 33 energies (of 350 meV per formula unit on average), the differences from the RPA are 3% for r²SCAN+rVV10, 5% for r²SCAN, 9% for PBEsol, 6% for LDA and 4% for HSE06.", "A doped cell's stress-free phases are searched twice, the second time harder. So a lower form may remain.", "Another quasi-random arrangement of the dopants changed 36 energies between phases by 5% on average, and 27 meV per formula unit at most."], "energy_over_the_wurtzite_phase_meV_per_formula_unit": {"layered hexagonal (held flat)": {"r²SCAN+rVV10": 123.5, "r²SCAN": 133.8, "PBEsol": 96.2, "LDA": 85.8, "HSE06": 126.0, "methods_agree_on_the_sign": "yes"}}, "lowest_of_these": {"r²SCAN+rVV10": "wurtzite", "r²SCAN": "wurtzite", "PBEsol": "wurtzite", "LDA": "wurtzite", "HSE06": "wurtzite"}, "changes": {"from": "AlN with Mg on 16.7% of the cation sites and Ti on 16.7% of the cation sites, as a (0001) film at 0% biaxial strain", "the layered hexagonal (held flat) phase's energy over the wurtzite phase's, in meV per formula unit": {"r²SCAN+rVV10": -129.3, "r²SCAN": -127.9, "PBEsol": -123.6, "LDA": -128.0, "HSE06": -127.3, "methods_agree_on_the_sign": "yes"}, "the wurtzite phase's gap, in eV": {"r²SCAN+rVV10": -0.03, "r²SCAN": -0.03, "PBEsol": -0.02, "LDA": -0.04, "HSE06": -0.03, "methods_agree_on_the_sign": "too close to tell"}, "the wurtzite phase's last filled and first empty levels, in eV": {"HSE06": [0.06, 0.04]}}, "phases": {"wurtzite": {"search": "PET-MAD relaxed 17 starts, of which 17 kept this phase, and r²SCAN+rVV10 refined 1.", "r²SCAN+rVV10": {"a_A": 3.249, "c_A": 4.901, "c_over_a": 1.508, "mean_u": 0.3959, "least_and_most_buckling_of_a_column_A": [0.34, 0.6], "volume_per_cation_site_A3": 22.41, "by_element": {"Al": {"coordination": 3.9, "bond_A": 1.908, "bader_charge_e": 2.49}, "Mg": {"coordination": 3.9, "bond_A": 2.07, "bader_charge_e": 1.7}, "Ti": {"coordination": 3.9, "bond_A": 1.933, "bader_charge_e": 2.04}, "N": {"coordination": 3.8, "bond_A": 1.93, "bader_charge_e": -2.29}}, "mean_stress_in_the_plane_GPa": 6.5}, "r²SCAN": {"a_A": 3.253, "c_A": 4.915}, "PBEsol": {"a_A": 3.257, "c_A": 4.891}, "LDA": {"a_A": 3.232, "c_A": 4.838}, "gap_eV": {"r²SCAN+rVV10": 1.79, "r²SCAN": 1.79, "PBEsol": 1.54, "LDA": 1.5, "HSE06": 2.71}}, "layered hexagonal (held flat)": {"r²SCAN+rVV10": {"a_A": 3.249, "c_A": 4.319, "c_over_a": 1.329, "mean_u": 0.5, "least_and_most_buckling_of_a_column_A": [0.0, 0.0], "volume_per_cation_site_A3": 19.74, "by_element": {"Al": {"coordination": 4.0, "bond_A": 1.893, "bader_charge_e": 2.52}, "Mg": {"coordination": 4.5, "bond_A": 2.025, "bader_charge_e": 1.7}, "Ti": {"coordination": 4.3, "bond_A": 1.936, "bader_charge_e": 2.04}, "N": {"coordination": 4.1, "bond_A": 1.917, "bader_charge_e": -2.31}}, "mean_stress_in_the_plane_GPa": -16.9}, "r²SCAN": {"a_A": 3.253, "c_A": 4.33}, "PBEsol": {"a_A": 3.257, "c_A": 4.315}, "LDA": {"a_A": 3.232, "c_A": 4.268}, "gap_eV": {"r²SCAN+rVV10": 0.66, "r²SCAN": 0.67, "PBEsol": 0.41, "LDA": 0.36, "HSE06": 1.47}, "last_filled_and_first_empty_levels'_shifts_from_the_wurtzite_phase_eV": {"HSE06": [0.68, -0.56]}}}, "r²SCAN+rVV10_structure_of_the_wurtzite_phase": {"cell_A": [[9.748, 0.0, 0.0], [0.0, 11.256, 0.0], [0.0, 0.0, 9.801]], "fractional_positions": {"Al": "0.9955 0.0028 0.0009; 0.1667 0.2448 0.0038; 0.0037 0.1623 0.2523; 0.9946 0.0027 0.5042; 0.1644 0.2496 0.5046; 0.9994 0.1684 0.7512; 0.1631 0.4126 0.7475; 0.9929 0.6700 0.2550; 0.1642 0.9247 0.2516; 0.9979 0.4981 0.5087; 0.9933 0.6676 0.7453; 0.1644 0.9214 0.7497; 0.3303 0.1649 0.2548; 0.5026 0.4099 0.2541; 0.5027 0.2463 0.5076; 0.3356 0.4990 0.0048; 0.5044 0.7497 0.9952; 0.5039 0.9248 0.2556; 0.5100 0.7556 0.5043; 0.5018 0.9130 0.7530; 0.8348 0.2452 0.9979; 0.6657 0.1619 0.2536; 0.6684 0.9992 0.5031; 0.8333 0.2445 0.5036; 0.6679 0.1655 0.7490; 0.8311 0.4140 0.7491; 0.6622 0.4983 0.9965; 0.8316 0.9231 0.2544; 0.6701 0.5000 0.5052; 0.8309 0.7552 0.5044; 0.6698 0.6667 0.7538; 0.8353 0.9219 0.7542", "Mg": "0.1662 0.4105 0.2460; 0.3384 0.9979 0.9938; 0.3376 0.0005 0.4978; 0.3337 0.1627 0.7423; 0.5039 0.4155 0.7434; 0.3366 0.6716 0.7483; 0.6679 0.9987 0.9959; 0.8285 0.7572 0.9927", "Ti": "0.9993 0.4990 0.9909; 0.1632 0.7532 0.9982; 0.1609 0.7536 0.4992; 0.4991 0.2516 0.9943; 0.3368 0.6684 0.2386; 0.3299 0.4961 0.4984; 0.8342 0.4121 0.2463; 0.6711 0.6678 0.2449", "N": "0.9982 0.0004 0.1970; 0.1641 0.2371 0.1944; 0.9981 0.1663 0.4454; 0.1591 0.4191 0.4548; 0.0008 0.0048 0.6952; 0.1521 0.2554 0.6951; 0.0006 0.1691 0.9465; 0.1698 0.4163 0.9512; 0.9893 0.5095 0.1888; 0.1583 0.7518 0.2011; 0.9928 0.6623 0.4490; 0.1479 0.9113 0.4437; 0.9968 0.5001 0.7039; 0.1507 0.7551 0.6914; 0.0062 0.6610 0.9403; 0.1533 0.9118 0.9468; 0.3332 0.9980 0.2147; 0.5021 0.2485 0.1991; 0.3325 0.1834 0.4471; 0.5076 0.4165 0.4485; 0.3325 0.9826 0.7066; 0.5135 0.2439 0.6940; 0.3336 0.1786 0.9554; 0.4971 0.4215 0.9583; 0.3469 0.5032 0.2028; 0.5043 0.7534 0.1977; 0.3379 0.6715 0.4414; 0.5163 0.9101 0.4444; 0.3194 0.4966 0.6859; 0.5162 0.7496 0.6918; 0.3321 0.6657 0.9703; 0.5040 0.9016 0.9423; 0.6685 0.0019 0.2071; 0.8348 0.2467 0.1956; 0.6696 0.1669 0.4460; 0.8355 0.4148 0.4433; 0.6700 0.0007 0.6971; 0.8347 0.2510 0.6964; 0.6702 0.1782 0.9434; 0.8298 0.4139 0.9493; 0.6666 0.4943 0.1969; 0.8333 0.7541 0.2087; 0.6706 0.6639 0.4411; 0.8349 0.9174 0.4495; 0.6829 0.5070 0.6934; 0.8332 0.7521 0.6985; 0.6578 0.6568 0.9498; 0.8458 0.9252 0.9403"}}, "run_times": ["one phase's search with PET-MAD, and its r²SCAN+rVV10 relaxations in our DFT code, 2 runs (96 atoms): 108 to 246 s each on 8 vCPUs (AMD EPYC).", "one phase's r²SCAN+rVV10 relaxations in our DFT code as a clamped film, with starts and steps from PET-MAD (96 atoms): 157 s on 8 vCPUs (Intel Xeon).", "one route's r²SCAN+rVV10 relaxations and elastic bands in our DFT code, with starts and steps from PET-MAD (96 atoms): 705 s on 8 vCPUs (AMD EPYC 9755).", "r²SCAN+rVV10 single points in our DFT code, with a search for lower electronic states and Bader charges (96 atoms): 579 s on 8 vCPUs (AMD EPYC 9755).", "the phases, bands and saddle relaxed again in r²SCAN, in our DFT code, with steps from PET-MAD (96 atoms): 780 s on 8 vCPUs (AMD EPYC 9755).", "r²SCAN single points in our DFT code, with a search for lower electronic states (96 atoms): 550 s on 8 vCPUs (AMD EPYC 9755).", "the phases, bands and saddle relaxed again in PBEsol, in our DFT code, with steps from PET-MAD (96 atoms): 424 s on 8 vCPUs (AMD EPYC 9755).", "PBEsol single points in our DFT code, with a search for lower electronic states (96 atoms): 230 s on 8 vCPUs (AMD EPYC 9755).", "the phases, bands and saddle relaxed again in LDA, in our DFT code, with steps from PET-MAD (96 atoms): 408 s on 8 vCPUs (AMD EPYC 9755).", "LDA single points in our DFT code, with a search for lower electronic states (96 atoms): 201 s on 8 vCPUs (AMD EPYC 9755).", "HSE06 single points in our DFT code, with a search for lower electronic states (96 atoms): 59 s on one H100."]}